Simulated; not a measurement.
{"formula": "Ba5AgAu4", "space_group": "P4/mmm", "property": "Mössbauer parameters", "of": {"nucleus": "197Au"}, "method": {"name": "r²SCAN", "program": "dft", "known_error": "Those of linear gold(I) were 11 to 38% too small, and those of square-planar gold(III) up to 1.9 mm/s off, most of all where the measured one is near zero."}, "notes": ["Spin–orbit coupling is left out, which can move the gradients at and beside Au. In our tests it moved some heavy elements' by next to nothing, and Bi's in Bi₂Se₃ by over half.", "The line was fitted to shifts from −1.47 to +2.45 mm/s, so one outside that range may be further off."], "caution": "Some of these results are doubtful; see the notes after them.", "values": {"sites": {"Au1": {"isomer_shift_mm_per_s": null, "quadrupole_splitting_mm_per_s": -0.03}, "Au2": {"isomer_shift_mm_per_s": null, "quadrupole_splitting_mm_per_s": -0.03}}}, "structure": {"cell": {"a": 3.998, "c": 20.025}, "sites": [["Ba", "1a", 0, 0, 0], ["Ba", "2g", 0, 0, 0.1985], ["Ba", "2g", 0, 0, 0.3952], ["Ag", "1d", 0.5, 0.5, 0.5], ["Au", "2h", 0.5, 0.5, 0.0989], ["Au", "2h", 0.5, 0.5, 0.2984]], "relaxed_in": "r²SCAN", "starting_structure": "a calculated one from the Alexandria database"}, "ground_state": {"method": "r²SCAN", "program": "dft", "energy_above_hull_meV_per_atom": 30, "magnetic_order": "none"}, "notes_on_the_results": {"notes": ["The parameters are for atoms at rest. Velocities are for the γ ray of 77.3 keV. The splitting has the sign of eQVzz, for the ground level's tabulated quadrupole moment Q of +547 mb (Stone, IAEA, INDC(NDS)-0833, 2021). A site's number counts its element's sites in the structure's order.", "At Au1 the isomer shift comes out as +7.36 mm/s.", "At Au1, a coarser mesh of k-points changes the quadrupole splitting by 0.01 mm/s.", "So its gradient, in 10²¹ V/m², isn't given as a value: Vzz = −0.32 along c and η = 0.", "At Au2 the isomer shift comes out as +7.34 mm/s.", "At Au2, a coarser mesh of k-points changes the quadrupole splitting by 0.02 mm/s.", "So its gradient, in 10²¹ V/m², isn't given as a value: Vzz = −0.31 along c and η = 0.", "By Löwdin's projections in the DFT code, Au1's d orbitals hold 9.72 electrons, and dxy + dx²−y² − (dxz + dyz)/2 − dz² is 0.00, with z along the axis of Vzz; Au2's d orbitals hold 9.72 electrons, and dxy + dx²−y² − (dxz + dyz)/2 − dz² is 0.00, with z along the axis of Vzz. These counts move charge from anions to cations, so they compare only between sites with like neighbours, and to about 0.03 electron. A positive imbalance makes Vzz more positive, but uneven p orbitals, which aren't counted, often outweigh it.", "The isomer shift is against a source in Pt, from the density at the nucleus by a straight line that is fitted to the measured shifts of 12 sites. It misses those by nearly a fifth of their range, so the shift isn't given as a value."]}, "run_times": {"this_property": ["r²SCAN single point with electric field gradients (10 atoms, 1,350 k-points): 2.9 min on 4 vCPUs (Intel Xeon).", "r²SCAN single point with electric field gradients on a coarser k-mesh as a check (10 atoms, 576 k-points): 47 s on 4 vCPUs (Intel Xeon).", "r²SCAN single point (10 atoms, 324 k-points): 36 s on 4 vCPUs (AMD EPYC).", "Together these used 17 vCPU-minutes."]}}